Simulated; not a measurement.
{"formula": "InTaSe2", "space_group": "P-6m2", "property": "band gap", "method": {"name": "HSE06, without phonons or spin–orbit coupling, but for the values that name the coupling", "program": "dft", "known_error": "In our tests HSE06 closed several narrow gaps, of up to 0.3 eV, and an optical one of 0.75 eV. A zero can also be false where the real crystal has a lower symmetry."}, "notes": ["The calculation keeps the crystal's symmetry, so it could miss a gap that needs orbitals or charges to order, or atoms to pair.", "The remaining notes are on the crystal's structure and ground state.", "A crystal with this formula and space group has been made, but this one began from another, predicted structure, and needn't have the same arrangement of atoms."], "values": {"band_gap_eV": 0.0, "band_gap_with_spin_orbit_eV": 0.0}, "structure": {"cell": {"a": 3.461, "c": 8.775}, "sites": [["In", "1a", 0, 0, 0], ["Ta", "1b", 0, 0, 0.5], ["Se", "2h", "1/3", "2/3", 0.3103]], "relaxed_in": "r²SCAN", "starting_structure": "a calculated one from the Materials Project"}, "ground_state": {"method": "r²SCAN", "program": "dft", "energy_above_hull_meV_per_atom": 24, "band_gap_eV": 0.0, "band_gap_with_spin_orbit_eV": 0.0, "magnetic_order": "none"}, "notes_on_the_results": {"notes": ["When HSE06 is made self-consistent with spin–orbit coupling, there is still no gap.", "The remaining notes are on the crystal's structure and ground state.", "The crystal lies 24 meV per atom above another structure of this formula, one from the Materials Project in space group P-6m2 too but with its atoms arranged differently."]}, "run_times": {"this_property": ["HSE06 single point with band energies (4 atoms, 192 k-points, bands at 5 k-points): 17 s on 16 vCPUs (AMD EPYC).", "HSE06 single point (4 atoms, 192 k-points): 10 s on 16 vCPUs (AMD EPYC).", "r²SCAN+SOC single point with band energies (4 atoms, 400 k-points, with a search for the band edges over many further k-points): 7 s on 16 vCPUs (AMD EPYC).", "HSE06+SOC single point with band energies (4 atoms, 192 k-points, bands at 2 k-points): 2.7 min on 16 vCPUs (AMD EPYC).", "Together these used 52 vCPU-minutes."]}}